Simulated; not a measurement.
{"formula": "Ti5NbCo6", "space_group": "Immm", "property": "Bader charges", "method": {"name": "r²SCAN, with Bader's analysis of the density", "program": "our DFT code", "known_error": "In our tests on over 100 crystals, our DFT code's and VASP's mean charges of an element differed by 0.01 e in the median, and by about 0.3 e at most, in perchlorates, where our DFT code's match a calculation with all the electrons."}, "notes": ["Sites are numbered by element in the order of the structure's list, and are given only where an element's atoms differ by 0.05 e or more.", "A Bader charge is not an oxidation state: in a salt it's usually smaller, and in an alloy it also counts how the atoms share the space.", "Our own script averages the atoms' charges, and gives any maximum of the density on a bond between two like atoms of a non-metal or metalloid to those atoms.", "Electrons between the atoms, as in an electride, count as an atom's unless the density has a maximum there.", "The remaining notes are on the crystal's structure and ground state.", "r²SCAN puts the magnetic metals Cr, Fe and Co too low in energy beside many of their compounds, so one that has been made can seem unstable, most of all where that element is among its competing phases.", "r²SCAN can give a metal moments that are too large, or that the real one lacks, and can choose the wrong order."], "values": {"mean_charges_e": {"Ti": 1.32, "Nb": 0.74, "Co": -1.23}, "charges_of_unlike_sites_e": {"Co1": -1.18, "Co2": -1.25}, "mean_basin_volumes_Å3": {"Ti": 9.9, "Nb": 14.8, "Co": 16.4}}, "structure": {"cell": {"a": 4.242, "b": 6.022, "c": 12.732}, "sites": [["Ti", "2a", 0, 0, 0], ["Ti", "4i", 0, 0, 0.3337], ["Ti", "4j", 0.5, 0, 0.1673], ["Nb", "2d", 0.5, 0, 0.5], ["Co", "4h", 0, 0.2575, 0.5], ["Co", "8l", 0, 0.2467, 0.1686]], "relaxed_in": "r²SCAN", "starting_structure": "a calculated one from the Alexandria database"}, "ground_state": {"method": "r²SCAN", "program": "our DFT code", "energy_above_hull_meV_per_atom": 11, "magnetic_order": "ferromagnetic"}, "run_times": {"this_property": ["Our DFT code, r²SCAN single point with Bader charges (12 atoms, 540 k-points, spin-polarised): 36 s on 16 vCPUs (AMD EPYC)."]}}